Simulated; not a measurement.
{"formula": "Ba4SrPa3O12", "space_group": "Im-3m", "property": "relaxed structure and formation energy", "method": {"name": "r²SCAN", "program": "dft", "known_error": "On compounds of Pa to Cm in our tests, with or without rVV10, it missed over 50 measured formation enthalpies by 0.07 to 0.08 eV per atom and 147 volumes by 2.2% on average. Its competing phases and elements may have used any of our builds. Put on one zero, their energies agreed within 0.13 meV per atom in nine of ten, but about one magnetic run in fifty ended in another state."}, "notes": ["A learned potential took the relaxation's first steps, and DFT finished it. No distortion of lower symmetry was looked for, except any that an order of spins or orbitals brings, so the crystal may be unstable against one.", "The values with spin–orbit coupling rest on a further run, with no atom moved and the spins started along c. All the others leave it out. With Pa to Cm we haven't tested the coupling's effect on the formation energy against measurement, and it can differ much between functionals and between programs.", "The hull is built from a list of measured and predicted phases of these elements, in the same method. Most of those were relaxed by a learned potential and then loosely by DFT, which in a few left the potential's cell as it was.", "In our tests the cohesive energies of Th to Cm missed by up to 1 eV per atom.", "The states at the Fermi level are averaged over about 0.1 eV.", "A label such as O1 counts that element's sites, in the structure's order.", "The formation energy is relative to bcc Ba, fcc Sr (ferromagnetic in r²SCAN, unlike the real metal; the moments lower that metal by about 8 meV per Sr atom), tetragonal Pa and O₂ molecules.", "Our list of phases has no other structure of this formula, so none was compared.", "Few compounds of Pa have been made, so a missing competing phase is likelier than usual.", "Protactinium has no stable isotope, so this crystal is radioactive.", "r²SCAN can give a metal moments that are too large, or that the real one lacks, and can choose the wrong order."], "caution": "Some of these results are doubtful; see the notes after them.", "structure": {"cell": {"a": 8.972}, "sites": [["Ba", "8c", 0.25, 0.25, 0.25], ["Sr", "2a", 0, 0, 0], ["Pa", "6b", 0, 0.5, 0.5], ["O", "12d", 0.25, 0, 0.5], ["O", "12e", 0.2669, 0, 0]], "relaxed_in": "r²SCAN", "before_relaxation": {"source": "a calculated one from the Alexandria database", "space_group": "Im-3m", "cell": {"a": 9.037}, "sites": [["Ba", "8c", 0.25, 0.25, 0.25], ["Sr", "2a", 0, 0, 0], ["Pa", "6b", 0, 0.5, 0.5], ["O", "12d", 0.25, 0, 0.5], ["O", "12e", 0.2673, 0, 0]]}}, "values": {"formation_energy_eV_per_atom": -3.462, "energy_above_hull_meV_per_atom": 44, "cohesive_energy_eV_per_atom": 6.62, "band_gap_eV": 0.0, "states_at_fermi_level_per_eV_per_atom": 0.66, "unenhanced_sommerfeld_coefficient_mJ_per_K2_per_mol_of_atoms": 1.56, "density_g_per_cm3": 7.0, "volume_Å3_per_atom": 18.05, "magnetic_order": "ferrimagnetic", "kind_of_order_is_decided_in_this_method": false, "net_moment_μB_per_formula_unit": 0.33, "formation_energy_with_spin_orbit_eV_per_atom": -3.476, "band_gap_with_spin_orbit_eV": 0.0, "states_at_fermi_level_with_spin_orbit_per_eV_per_atom": 0.67, "dimensions_of_bonding": 3, "is_polar": false, "nearest_neighbours_Å": {"Pa–O": 2.09, "Sr–O": 2.39, "Ba–O": 3.17}, "neighbours": {"Ba": "12 O (6 at 3.17 and 6 at 3.18 Å) [BaO₁₂ cuboctahedron]", "Sr": "6 O at 2.39 Å [SrO₆ octahedron]", "Pa": "6 O (2 at 2.09 and 4 at 2.24 Å) [PaO₆ octahedron]", "O1": "2 Pa at 2.24 Å (180° apart) and 4 Ba at 3.17 Å", "O2": "1 Pa at 2.09 Å, 1 Sr at 2.39 Å and 4 Ba at 3.18 Å"}, "shortest_distances_of_other_pairs_Å": {"Ba–Sr": 3.88, "Ba–Pa": 3.88}, "lowest_mixture_of_other_formulas": [{"formula": "Ba5Pa3O12", "space_group": "P-62m", "share_of_atoms": 0.8, "formation_energy_eV_per_atom": -3.497, "structure_is_from": "Alexandria"}, {"formula": "Sr5Pa3O12", "space_group": "P-62m", "share_of_atoms": 0.2, "formation_energy_eV_per_atom": -3.545, "structure_is_by_analogy": true}], "energy_above_that_mixture_meV_per_atom": 44}, "notes_on_the_results": {"notes": ["Through its 12 O, Ba shares faces with 6 Ba, 2 Sr and 6 Pa, and corners with 12 Ba. Through its 6 O, Sr shares faces with 8 Ba, and corners with 6 Pa. Through its 6 O, Pa shares faces with 8 Ba, and corners with 2 Sr and 4 Pa (Pa–O–Pa 180°).", "The magnetic order is undecided, since the lowest states are too close to rank with confidence.", "Its Fermi level lies less than 0.1 eV above a gap of about 3.5 eV, with 1 electron between them for every 20 atoms. A functional without exact exchange, or a high symmetry, can spread out a carrier that the real crystal traps. r²SCAN puts the filled 5f levels of protactinium too high and the empty ones too low, which can close a gap, and then makes its magnetic order unreliable. Such salts are usually insulators, so the real crystal may well have a gap."]}, "run_times": {"relaxation_and_ground_state": ["The learned potential PET-MAD, first guess at the structure, which DFT may not use (20 atoms): 17 s on 4 vCPUs (AMD EPYC).", "r²SCAN single point, 16 runs (20 atoms): from 16 s to 52 s (both of those: 32 k-points, spin-polarised, light settings) on 4 vCPUs (Intel Xeon), summing to 8.1 min.", "r²SCAN single point, 4 runs (spin-polarised): from 7 s (40 atoms, 32 k-points, light settings) to 25 s (20 atoms, 7×7×7 k-mesh) on 16 vCPUs, summing to 59 s.", "r²SCAN relaxation (20 atoms, 5×5×5 k-mesh, spin-polarised, 5 steps): 21 s on 16 vCPUs (Intel Xeon).", "r²SCAN single point with band energies, 3 runs (20 atoms, 7×7×7 k-mesh, spin-polarised): from 43 s (bands at 33 k-points) to 79 s (bands at 99 k-points) on 16 vCPUs (Intel Xeon), summing to 2.8 min.", "r²SCAN single point with density of states (20 atoms, 4×4×4 k-mesh, 8×8×8 k-mesh for the density of states, spin-polarised): 39 s on 16 vCPUs (Intel Xeon).", "r²SCAN+SOC single point with density of states (20 atoms, 4×4×4 k-mesh, 8×8×8 k-mesh for the density of states): 2.5 min on 16 vCPUs (Intel Xeon).", "Together these used 2.5 vCPU-hours."]}}